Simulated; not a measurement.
{"formula": "B6As", "space_group": "R-3m", "property": "point defect", "of": {"defect": "Se on As's site"}, "method": {"name": "HSE06 supercell at one k-point, with the atoms held where r²SCAN left them after a search in PBEsol, and corrected for its size", "program": "VASP 6.6.1, with our DFT code for the band gap and the permittivities, our DFT code for the step to the valence-band top, and pydefect 0.10.1 for the correction", "known_error": "Twenty donors' levels were 0.13 eV from measured ones on average, but the eight deeper than 0.1 eV were 0.3 off and the worst 1.2. Any check of this hybrid's levels against measurement, here or in the notes, used r²SCAN's step from the supercell's highest filled level to the valence-band top. None was repeated with the hybrid's own step, which is used here. That step is calculated in our DFT code, and is taken to be the same in VASP."}, "notes": ["Charges from +1 to −1 were calculated, in a supercell of 112 atoms whose images lie 10.6 Å apart. There, at one mean-value k-point, away from Γ, VASP relaxed nine defect structures with PBEsol, and then, with r²SCAN, the best at each charge that the defect held. A relaxation stops, often at its first step in the second functional, once it is predicted to gain under 4 meV more in the first or 8 meV in the second, and that gain is counted. One that runs out of steps may have up to 50 meV left. The size correction (after Kumagai and Oba) uses a static permittivity of 7.5 to 8.2 by axis.", "Only the nearest neighbours are listed, so longer bonds may be left out.", "The remaining notes are on the crystal's structure and ground state.", "The gap in r²SCAN is typically 20 to 30% too narrow, by our tests."], "caution": "Some of these results are doubtful; see the notes after them.", "values": {"host_band_gap_eV": 3.4, "stable_charges": [1, 0], "further_charges_may_be_stable": true, "transition_levels": [{"charges": "+1/0", "above_valence_band_eV": 2.34, "below_conduction_band_eV": 1.07}]}, "structure": {"cell": {"a": 6.132, "c": 11.896}, "sites": [["B", "18h", 0.1033, 0.8967, 0.3816], ["B", "18h", 0.1503, 0.8497, 0.5279], ["As", "6c", 0, 0, 0.1004]], "relaxed_in": "r²SCAN", "starting_structure": "a calculated one from the Materials Project"}, "ground_state": {"method": "r²SCAN", "program": "our DFT code", "energy_above_hull_meV_per_atom": 0, "magnetic_order": "none"}, "notes_on_the_results": {"notes": ["VASP then ran HSE06 on three of the defect's structures and on the perfect cell, with the atoms held. Those are the states that were stable in r²SCAN or might become so, and the hybrid hasn't tested any other charge. The valence-band top is the perfect cell's highest level, moved by HSE06's own step from its k-point to the true top, and the gap of 3.4 eV is HSE06's by our DFT code. The step from the perfect cell's highest filled level to the valence-band top is 0.37 eV, by two HSE06 runs in our DFT code on r²SCAN's structures: the perfect supercell at its one k-point, and the crystal's own cell on a k-mesh. Having only one k-point shifts that level, usually downwards through the exact exchange, and counting the step from it cancels that error.", "A charge of −1 isn't counted, since its last carriers may belong to the host, and stay near the defect only in so small a cell. But it may be a real state of the defect.", "As the Fermi level rises through the gap, the defect's charge seems to go from +1 to 0, then −1. (+1/0) lies 2.34 eV above the valence-band top and 1.07 eV below the conduction-band bottom. (0/−1) isn't settled, and came out 3.29 eV above the valence-band top and 0.11 eV below the conduction-band bottom.", "Counting from the valence-band top, the study from r²SCAN's energies, in the same gap, has (+1/0) at 2.31 eV.", "At a charge of +1, it has 3 B at 2.03 Å and 1 As at 2.45 Å, where As had 3 B at 2.00 Å and 1 As at 2.39 Å. At a charge of 0, with one unpaired electron and 51% of the atoms' spin on one As, it has 3 B at 1.99 Å, where As had 3 B at 2.00 Å and 1 As at 2.39 Å (of which 1 As is now 2.75 Å away). At a charge of −1, it has 3 B at 1.97 Å, where As had 3 B at 2.00 Å and 1 As at 2.39 Å (of which 1 As is now 2.90 Å away).", "At a charge of −1 the extra electrons spread widely from each of the search's usual starting structures that settled in PBEsol, whose conduction band lies too low. So four distorted starting structures were relaxed again at a k-point where that band lies 0.26 eV higher. None gave a settled structure with those electrons localised in the gap. A DX centre isn't ruled out.", "HSE06 often makes so wide a gap too narrow, by a few tenths of an eV or, in the widest, by over 2 eV, so levels may lie further from one edge or both than is given, and one just inside the true gap may be missed."]}, "run_times": {"this_property": ["Our DFT code, r²SCAN single point (14 atoms, 80 k-points): 4 s on 4 vCPUs (AMD EPYC 9R14).", "Our DFT code, HSE06 single point with band energies (14 atoms, 80 k-points, bands at 5 k-points): 41 s on 16 vCPUs (AMD EPYC).", "Our DFT code, r²SCAN single point with band energies (14 atoms, 175 k-points, bands at 4 k-points): 8 s on 4 vCPUs (AMD EPYC).", "Our DFT code, r²SCAN DFPT Γ-point phonons, permittivity and Born charges with their ground state (14 atoms, 5×5×5 k-mesh, further k-points of its own for the field's response): 18 s on 16 vCPUs (AMD EPYC).", "pydefect, finite-size charge corrections, 10 runs: 2 to 3 s each on 4 vCPUs, summing to 22 s.", "Our DFT code, HSE06 single point of the perfect supercell for the step to the valence-band top (112 atoms, 1 k-point): 41 s on 16 vCPUs (Intel Xeon).", "Our DFT code, HSE06 single point with band edges for the step to the valence-band top (14 atoms, 125 k-points): 31 s on 16 vCPUs (Intel Xeon).", "Its runs, timed or not, include those on the perfect crystal, and the semilocal search for the defect's structures."]}}